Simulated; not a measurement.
{"formula": "Sr5PtAg2", "space_group": "C2/c", "property": "plasma frequency and Fermi velocity", "method": {"name": "r²SCAN", "program": "The DFT code and BoltzTraP2 26.3.1", "known_error": "In our tests on 28 metals, its plasma frequencies missed the measured ones by 13% in the median and were mostly too high, most of all in the magnets Fe and FeSn, at 1.7 and 2.6 times the measured."}, "notes": ["BoltzTraP2 interpolated the bands from 746 irreducible k-points. The sums over the Fermi surface are at 300 K, without spin–orbit coupling. The plasma frequency is Drude's, unscreened. All electrons are taken to have one mean free path λ, which isn't calculated. Correlations that make electrons heavier are left out."], "values": {"plasma_frequency_eV": 2.11, "rms_fermi_velocity_1e5_m_per_s": 3.36, "resistivity_times_mean_free_path_1e-16_ohm_m2": 39.4, "lowest_plasma_frequency_eV": 1.95, "highest_plasma_frequency_eV": 2.2, "resistivity_times_mean_free_path_along_best_axis_1e-16_ohm_m2": 37.4, "resistivity_times_mean_free_path_along_worst_axis_1e-16_ohm_m2": 43.6}, "structure": {"cell": {"a": 18.424, "b": 7.575, "c": 8.415, "beta": 97.77}, "sites": [["Sr", "4e", 0, 0.0746, 0.25], ["Sr", "8f", 0.0961, 0.3885, 0.9235], ["Sr", "8f", 0.217, 0.0764, 0.3056], ["Pt", "4c", 0.25, 0.25, 0], ["Ag", "8f", 0.1002, 0.2085, 0.5713]], "relaxed_in": "r²SCAN", "starting_structure": "a calculated one from the Alexandria database"}, "ground_state": {"method": "r²SCAN", "program": "dft", "energy_above_hull_meV_per_atom": 40, "magnetic_order": "none"}, "notes_on_the_results": {"notes": ["The plasma frequency is 2.20 eV along b, 2.18 at 5° from the normal to the ab plane and 1.95 at 5° from a, with a root mean square of 2.11. On their own k-mesh, these sums have 0.55 states per eV and atom at the Fermi level.", "The resistivity times λ is 37.4 × 10⁻¹⁶ Ω m² along b, 37.9 at 2° from c and 43.6 at 2° from the normal to the bc plane, with a harmonic mean of 39.4."]}, "run_times": {"this_property": ["r²SCAN single point with band energies, 7 runs (16 atoms, 100 k-points): from 26 s (bands at 112 k-points) to 2.2 min (bands at 320 k-points) on 16 vCPUs, summing to 8.0 min.", "BoltzTraP2, band interpolation and Boltzmann transport, 4 runs (16 atoms): from 2 s (7 bands, 44 irreducible k-points) to 5 s (8 bands, 746 irreducible k-points) on 4 vCPUs, summing to 12 s.", "Together these used 2.1 vCPU-hours."]}}